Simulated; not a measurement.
{"series": "on amorphous SiO₂ with 4.1 OH per nm²: first M(acac)₃ binds at O–H and loses acac as Hacac; and in this step the grafted group loses acac as Hacac to another O–H", "what_changes": "the central atom M", "about": "These values are gathered from the members' own records, and the series may have further members that aren't given here. A pair of members is compared in the methods that have both. The methods disagree on it if two put it in opposite orders, each by more than any stated margin, and it's otherwise too close to tell if one is within that margin. Signs are counted likewise. A percentage is null where the mean size is within the margin. Agreement between methods doesn't show that they're right.", "quantities": [{"quantity": "the barrier from the lowest earlier minimum on the surface to the saddle, in eV", "methods_and_checks": ["Plane-wave PAW DFT on slabs in VASP 6.6.1, with no zero-point terms. A learned potential proposed the structures, r²SCAN+rVV10 converged them, and any other method is a single point on those. This sort of step missed our check against measurements. Against 4 measured apparent activation energies, of silanes with silica's OH and of water with Al–CH₃, with zero-point terms added, r²SCAN+rVV10 was off by 0.27 eV on average (31% of their mean size), and too low in 2. On the same structures the error was 0.26 eV (30%) in HSE06-D3(BJ), 0.28 eV (33%) in rev-vdW-DF2, 0.48 eV (56%) in RPBE. Of 5 differences over 0.3 eV between those cases, r²SCAN+rVV10 had the right sign in 3, and was off by 0.45 eV (55%) on average. One reference was measured in supercritical CO₂, and one is our slope through two measured rates. No barrier of a metal precursor, or on a nitride, was checked. As a rough test of energies, one molecule's ligand exchanges in r²SCAN+rVV10 released this share of a whole cycle's measured heat, which includes the film's condensation: 72% for Al₂O₃. These checks, and any counts of repeated searches, are from calculations in our DFT code, another code. On our DFT code's structures for 81 cases, VASP's barriers and energies differed from that code's by a mean 0.016 eV in r²SCAN+rVV10 (1.4% of their mean size), by 0.009 eV or less in HSE06-D3(BJ) and RPBE (under 1%), and by 0.031 eV in rev-vdW-DF2 (3%). In the 38 quickest of 64 cases that were repeated whole, r²SCAN+rVV10's values differed by a median 0.013 eV (1%). But three of those searches ended with another path or site, and had values up to fourfold, or 1.5 eV, apart. RPBE has no dispersion term, so can put a state that dispersion binds, as it does a large adsorbed molecule, far too high. The methods' agreement is therefore also counted without it."], "members": [{"member": "Al", "note": "Its own record lists a doubt. Its step draws two distant sites together, and its energies may be far lower at a closer pair. Its first exchange was kept to paired silanols, and so may be at another site than that exchange's own record has. It lies at whichever site of one amorphous patch its own search chose, so a difference from another member can be that of their sites.", "r²SCAN+rVV10": 1.36, "HSE06-D3(BJ)": 1.39, "rev-vdW-DF2": 1.28, "RPBE": 1.03}, {"member": "In", "note": "Its own record lists a doubt. Its step draws two distant sites together, and its energies may be far lower at a closer pair. Its first exchange was kept to paired silanols, and so may be at another site than that exchange's own record has. It lies at whichever site of one amorphous patch its own search chose, so a difference from another member can be that of their sites.", "r²SCAN+rVV10": 0.75, "HSE06-D3(BJ)": 0.84, "rev-vdW-DF2": 0.77, "RPBE": 0.79}], "agreement": {"margin": 0.03, "all methods but RPBE": {"on_each_member's_sign": {"agree": 2, "disagree": 0}, "on_each_pair's_order": {"agree": 1, "disagree": 0}}, "all methods": {"on_each_member's_sign": {"agree": 2, "disagree": 0}, "on_each_pair's_order": {"agree": 1, "disagree": 0}}, "HSE06-D3(BJ) against r²SCAN+rVV10": {"on_each_member's_sign": {"agree": 2, "disagree": 0}, "on_each_pair's_order": {"agree": 1, "disagree": 0}, "mean_difference": 0.06, "mean_absolute_difference_as_percent_of_the_mean_size": 5.7, "mean_absolute_difference_in_changes_between_members_as_percent_of_their_mean_size": 9.8}, "rev-vdW-DF2 against r²SCAN+rVV10": {"on_each_member's_sign": {"agree": 2, "disagree": 0}, "on_each_pair's_order": {"agree": 1, "disagree": 0}, "mean_difference": -0.03, "mean_absolute_difference_as_percent_of_the_mean_size": 4.7, "mean_absolute_difference_in_changes_between_members_as_percent_of_their_mean_size": 16.4}, "RPBE against r²SCAN+rVV10": {"on_each_member's_sign": {"agree": 2, "disagree": 0}, "on_each_pair's_order": {"agree": 1, "disagree": 0}, "mean_difference": -0.145, "mean_absolute_difference_as_percent_of_the_mean_size": 17.5, "mean_absolute_difference_in_changes_between_members_as_percent_of_their_mean_size": 60.7}}}, {"quantity": "the largest rise on the whole way from the reactants to the products, any desorption included, in eV", "methods_and_checks": ["Plane-wave PAW DFT on slabs in VASP 6.6.1, with no zero-point terms. A learned potential proposed the structures, r²SCAN+rVV10 converged them, and any other method is a single point on those. This sort of step missed our check against measurements. Against 4 measured apparent activation energies, of silanes with silica's OH and of water with Al–CH₃, with zero-point terms added, r²SCAN+rVV10 was off by 0.27 eV on average (31% of their mean size), and too low in 2. On the same structures the error was 0.26 eV (30%) in HSE06-D3(BJ), 0.28 eV (33%) in rev-vdW-DF2, 0.48 eV (56%) in RPBE. Of 5 differences over 0.3 eV between those cases, r²SCAN+rVV10 had the right sign in 3, and was off by 0.45 eV (55%) on average. One reference was measured in supercritical CO₂, and one is our slope through two measured rates. No barrier of a metal precursor, or on a nitride, was checked. As a rough test of energies, one molecule's ligand exchanges in r²SCAN+rVV10 released this share of a whole cycle's measured heat, which includes the film's condensation: 72% for Al₂O₃. These checks, and any counts of repeated searches, are from calculations in our DFT code, another code. On our DFT code's structures for 81 cases, VASP's barriers and energies differed from that code's by a mean 0.016 eV in r²SCAN+rVV10 (1.4% of their mean size), by 0.009 eV or less in HSE06-D3(BJ) and RPBE (under 1%), and by 0.031 eV in rev-vdW-DF2 (3%). In the 38 quickest of 64 cases that were repeated whole, r²SCAN+rVV10's values differed by a median 0.013 eV (1%). But three of those searches ended with another path or site, and had values up to fourfold, or 1.5 eV, apart. RPBE has no dispersion term, so can put a state that dispersion binds, as it does a large adsorbed molecule, far too high. The methods' agreement is therefore also counted without it."], "members": [{"member": "Al", "note": "Its own record lists a doubt. Its step draws two distant sites together, and its energies may be far lower at a closer pair. Its first exchange was kept to paired silanols, and so may be at another site than that exchange's own record has. It lies at whichever site of one amorphous patch its own search chose, so a difference from another member can be that of their sites.", "r²SCAN+rVV10": 1.91, "HSE06-D3(BJ)": 1.85, "rev-vdW-DF2": 1.68, "RPBE": 1.03}, {"member": "In", "note": "Its own record lists a doubt. Its step draws two distant sites together, and its energies may be far lower at a closer pair. Its first exchange was kept to paired silanols, and so may be at another site than that exchange's own record has. It lies at whichever site of one amorphous patch its own search chose, so a difference from another member can be that of their sites.", "r²SCAN+rVV10": 1.64, "HSE06-D3(BJ)": 1.6, "rev-vdW-DF2": 1.46, "RPBE": 0.79}], "agreement": {"margin": 0.03, "all methods but RPBE": {"on_each_member's_sign": {"agree": 2, "disagree": 0}, "on_each_pair's_order": {"agree": 1, "disagree": 0}}, "all methods": {"on_each_member's_sign": {"agree": 2, "disagree": 0}, "on_each_pair's_order": {"agree": 1, "disagree": 0}}, "HSE06-D3(BJ) against r²SCAN+rVV10": {"on_each_member's_sign": {"agree": 2, "disagree": 0}, "on_each_pair's_order": {"agree": 1, "disagree": 0}, "mean_difference": -0.05, "mean_absolute_difference_as_percent_of_the_mean_size": 2.8, "mean_absolute_difference_in_changes_between_members_as_percent_of_their_mean_size": 7.4}, "rev-vdW-DF2 against r²SCAN+rVV10": {"on_each_member's_sign": {"agree": 2, "disagree": 0}, "on_each_pair's_order": {"agree": 1, "disagree": 0}, "mean_difference": -0.205, "mean_absolute_difference_as_percent_of_the_mean_size": 11.5, "mean_absolute_difference_in_changes_between_members_as_percent_of_their_mean_size": 18.5}, "RPBE against r²SCAN+rVV10": {"on_each_member's_sign": {"agree": 2, "disagree": 0}, "on_each_pair's_order": {"agree": 1, "disagree": 0}, "mean_difference": -0.865, "mean_absolute_difference_as_percent_of_the_mean_size": 48.7, "mean_absolute_difference_in_changes_between_members_as_percent_of_their_mean_size": 11.1}}}, {"quantity": "the reaction energy, in eV", "methods_and_checks": ["Plane-wave PAW DFT on slabs in VASP 6.6.1, with no zero-point terms. A learned potential proposed the structures, r²SCAN+rVV10 converged them, and any other method is a single point on those. This sort of step missed our check against measurements. Against 4 measured apparent activation energies, of silanes with silica's OH and of water with Al–CH₃, with zero-point terms added, r²SCAN+rVV10 was off by 0.27 eV on average (31% of their mean size), and too low in 2. On the same structures the error was 0.26 eV (30%) in HSE06-D3(BJ), 0.28 eV (33%) in rev-vdW-DF2, 0.48 eV (56%) in RPBE. Of 5 differences over 0.3 eV between those cases, r²SCAN+rVV10 had the right sign in 3, and was off by 0.45 eV (55%) on average. One reference was measured in supercritical CO₂, and one is our slope through two measured rates. No barrier of a metal precursor, or on a nitride, was checked. As a rough test of energies, one molecule's ligand exchanges in r²SCAN+rVV10 released this share of a whole cycle's measured heat, which includes the film's condensation: 72% for Al₂O₃. These checks, and any counts of repeated searches, are from calculations in our DFT code, another code. On our DFT code's structures for 81 cases, VASP's barriers and energies differed from that code's by a mean 0.016 eV in r²SCAN+rVV10 (1.4% of their mean size), by 0.009 eV or less in HSE06-D3(BJ) and RPBE (under 1%), and by 0.031 eV in rev-vdW-DF2 (3%). In the 38 quickest of 64 cases that were repeated whole, r²SCAN+rVV10's values differed by a median 0.013 eV (1%). But three of those searches ended with another path or site, and had values up to fourfold, or 1.5 eV, apart. RPBE has no dispersion term, so can put a state that dispersion binds, as it does a large adsorbed molecule, far too high. The methods' agreement is therefore also counted without it."], "members": [{"member": "Al", "note": "Its own record lists a doubt. Its step draws two distant sites together, and its energies may be far lower at a closer pair. Its first exchange was kept to paired silanols, and so may be at another site than that exchange's own record has. It lies at whichever site of one amorphous patch its own search chose, so a difference from another member can be that of their sites.", "r²SCAN+rVV10": 1.67, "HSE06-D3(BJ)": 1.69, "rev-vdW-DF2": 1.57, "RPBE": 0.35}, {"member": "In", "note": "Its own record lists a doubt. Its step draws two distant sites together, and its energies may be far lower at a closer pair. Its first exchange was kept to paired silanols, and so may be at another site than that exchange's own record has. It lies at whichever site of one amorphous patch its own search chose, so a difference from another member can be that of their sites.", "r²SCAN+rVV10": 1.64, "HSE06-D3(BJ)": 1.6, "rev-vdW-DF2": 1.46, "RPBE": 0.73}], "agreement": {"margin": 0.03, "all methods but RPBE": {"on_each_member's_sign": {"agree": 2, "disagree": 0}, "on_each_pair's_order": {"agree": 0, "disagree": 0, "too_close_to_tell": 1}}, "all methods": {"on_each_member's_sign": {"agree": 2, "disagree": 0}, "on_each_pair's_order": {"agree": 0, "disagree": 1}}, "HSE06-D3(BJ) against r²SCAN+rVV10": {"on_each_member's_sign": {"agree": 2, "disagree": 0}, "on_each_pair's_order": {"agree": 0, "disagree": 0, "too_close_to_tell": 1}, "mean_difference": -0.01, "mean_absolute_difference_as_percent_of_the_mean_size": 1.8, "mean_absolute_difference_in_changes_between_members_as_percent_of_their_mean_size": 200.0}, "rev-vdW-DF2 against r²SCAN+rVV10": {"on_each_member's_sign": {"agree": 2, "disagree": 0}, "on_each_pair's_order": {"agree": 0, "disagree": 0, "too_close_to_tell": 1}, "mean_difference": -0.14, "mean_absolute_difference_as_percent_of_the_mean_size": 8.5, "mean_absolute_difference_in_changes_between_members_as_percent_of_their_mean_size": 266.7}, "RPBE against r²SCAN+rVV10": {"on_each_member's_sign": {"agree": 2, "disagree": 0}, "on_each_pair's_order": {"agree": 0, "disagree": 0, "too_close_to_tell": 1}, "mean_difference": -1.11, "mean_absolute_difference_as_percent_of_the_mean_size": 67.4, "mean_absolute_difference_in_changes_between_members_as_percent_of_their_mean_size": 1366.7}}}]}